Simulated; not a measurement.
{"formula": "Rb2SiTe2Se", "space_group": "C2/m", "property": "spin–orbit splittings at the band edges", "method": {"name": "r²SCAN with spin–orbit coupling", "program": "dft", "known_error": "In our tests on 11 semiconductors with no atom heavier than tellurium, r²SCAN's split-off energies were typically 5% under the measured ones (in Carrier and Wei, arXiv:cond-mat/0403409), while its gaps are usually too narrow, and its spin splittings have had only one test against measurement (Sakano et al., arXiv:1205.3005)."}, "notes": ["The bands, and so the gap, were made self-consistent with spin–orbit coupling, with no atom moved.", "The crystal has an inversion, which with time reversal keeps every level twofold, so no band's spins are split.", "Coordinates of k are in the reciprocal axes of the conventional cell.", "The remaining notes are on the crystal's structure and ground state.", "The gap in r²SCAN+rVV10 is typically 20 to 30% too narrow, by our tests."], "values": {"r²SCAN_gap_without_the_coupling_eV": 1.81, "r²SCAN_gap_with_the_coupling_eV": 1.73, "valence_top_at": "zone-boundary point k = (1, 0, −0.5)", "conduction_bottom_at": "zone-boundary point k = (1, 0, −0.5)", "valence_spin_splitting_meV": 0, "valence_spin_splitting_coefficient_α_eV_Å": 0, "conduction_spin_splitting_meV": 0, "conduction_spin_splitting_coefficient_α_eV_Å": 0}, "structure": {"cell": {"a": 14.584, "b": 7.333, "c": 10.525, "beta": 126.12}, "sites": [["Rb", "4i", 0.0853, 0, 0.3548], ["Rb", "4i", 0.2902, 0, 0.1733], ["Si", "4i", 0.3897, 0, 0.8246], ["Te", "4i", 0.2001, 0, 0.7671], ["Te", "4i", 0.3981, 0, 0.5985], ["Se", "4g", 0, 0.2619, 0]], "relaxed_in": "r²SCAN+rVV10", "starting_structure": "a calculated one from the Open Quantum Materials Database"}, "ground_state": {"method": "r²SCAN+rVV10", "program": "dft", "energy_above_hull_meV_per_atom": 4, "magnetic_order": "none"}, "notes_on_the_results": {"notes": ["Without the coupling, the valence edge at the zone-boundary point k = (1, 0, −0.5) has three levels within 246 meV. With it, the second pair of levels there lies 197 meV lower than the first, and the third 407 meV lower. The closest fit to one threefold level has a split-off energy of 257 meV. That doesn't count as a value, since without the coupling another level lies only 149 meV beyond them, and may be among those pairs.", "Without the coupling, the conduction edge isn't a threefold level that lies clear of the other bands, so it gets no split-off energy."]}, "run_times": {"this_property": ["r²SCAN single point, 2 runs (12 atoms): 7 s (24 k-points) and 18 s (96 k-points) on 4 vCPUs (AMD EPYC).", "r²SCAN single point with band energies (12 atoms, 24 k-points, bands at 65 k-points): 9 s on 16 vCPUs (AMD EPYC).", "r²SCAN single point with band energies, 2 runs (12 atoms, 24 k-points): 11 s (bands at 18 k-points) and 14 s (bands at 11 k-points) on 4 vCPUs (AMD EPYC).", "r²SCAN+SOC single point with band energies (12 atoms, 24 k-points, with a search for the band edges over many further k-points): 40 s on 16 vCPUs (AMD EPYC).", "Together these used 16 vCPU-minutes."]}}